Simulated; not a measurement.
{"formula": "TiTa3B8", "space_group": "P6/mmm", "property": "plasma frequency and Fermi velocity", "method": {"name": "r²SCAN", "program": "The DFT code and BoltzTraP2 26.3.1", "known_error": "In our tests on 28 metals, its plasma frequencies missed the measured ones by 13% in the median and were mostly too high, most of all in the magnets Fe and FeSn, at 1.7 and 2.6 times the measured."}, "notes": ["BoltzTraP2 interpolated the bands from 144 irreducible k-points. The sums over the Fermi surface are at 300 K, without spin–orbit coupling. The plasma frequency is Drude's, unscreened. All electrons are taken to have one mean free path λ, which isn't calculated. Correlations that make electrons heavier are left out."], "structure": {"cell": {"a": 3.078, "c": 13.107}, "sites": [["Ti", "1a", 0, 0, 0], ["Ta", "1b", 0, 0, 0.5], ["Ta", "2e", 0, 0, 0.2486], ["B", "4h", "1/3", "2/3", 0.1203], ["B", "4h", "1/3", "2/3", 0.3736]], "relaxed_in": "r²SCAN", "starting_structure": "a calculated one, made by putting other elements into a structure from the Materials Project or the Crystallography Open Database and relaxing it with the learned potential PET-OMat"}, "values": {"plasma_frequency_eV": 7.15, "rms_fermi_velocity_1e5_m_per_s": 8.4, "resistivity_times_mean_free_path_1e-16_ohm_m2": 8.41, "lowest_plasma_frequency_eV": 6.19, "highest_plasma_frequency_eV": 7.59, "resistivity_times_mean_free_path_along_best_axis_1e-16_ohm_m2": 7.55, "resistivity_times_mean_free_path_along_worst_axis_1e-16_ohm_m2": 10.9}, "ground_state": {"method": "r²SCAN", "program": "dft", "energy_above_hull_meV_per_atom": 39, "magnetic_order": "none"}, "notes_on_the_results": {"notes": ["The plasma frequency is 7.59 eV in the ab plane and 6.19 along c, with a root mean square of 7.15. On their own k-mesh, these sums have 0.25 states per eV and atom at the Fermi level.", "The resistivity times λ is 7.55 × 10⁻¹⁶ Ω m² in the ab plane and 10.9 along c, with a harmonic mean of 8.41."]}, "run_times": {"this_property": ["r²SCAN single point with band energies (12 atoms, 507 k-points, bands at 81 k-points): 15 s on 4 vCPUs (AMD EPYC).", "r²SCAN single point with band energies, 2 runs (12 atoms, 507 k-points): 5 s (bands at 144 k-points) and 10 s (bands at 320 k-points) on 16 vCPUs (AMD EPYC).", "BoltzTraP2, band interpolation and Boltzmann transport, 2 runs (12 atoms): 18 s (7 bands, 81 irreducible k-points) and 22 s (9 bands, 144 irreducible k-points) on 4 vCPUs (AMD EPYC).", "Together these used 7.7 vCPU-minutes."]}}